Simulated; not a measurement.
{"formula": "Sr2RhIrO8", "space_group": "P-1", "property": "altermagnetism and spin splitting", "method": {"name": "r²SCAN", "program": "dft", "known_error": "Its classing of a given order agreed with a second analysis for all 137 antiferromagnets in our tests, so it is as sure as the calculated order and structure."}, "notes": ["The values leave out spin–orbit coupling.", "The remaining notes are on the crystal's structure and ground state.", "The ground state's two gaps alone don't show whether spin–orbit coupling has inverted the bands.", "The magnetic orders were compared without spin–orbit coupling, which is strong on Rh, and can change which is lowest.", "r²SCAN can choose the wrong magnetic order, or give one to a crystal that really has none."], "caution": "The crystal's structure or ground state is in some doubt; see the notes after the results.", "values": {"is_altermagnet": false, "largest_spin_moment_within_a_sphere_μB": 0.82}, "structure": {"cell": {"a": 5.22, "b": 6.097, "c": 6.138, "alpha": 76.14, "beta": 69.93, "gamma": 74.52}, "sites": [["Sr", "2i", 0.3813, 0.8225, 0.3391], ["Rh", "1a", 0, 0, 0], ["Ir", "1c", 0, 0.5, 0], ["O", "2i", 0.1938, 0.0307, 0.6788], ["O", "2i", 0.2121, 0.6789, 0.0684], ["O", "2i", 0.2127, 0.5301, 0.6992], ["O", "2i", 0.2273, 0.1881, 0.0557]], "relaxed_in": "r²SCAN", "starting_structure": "a calculated one from the Alexandria database"}, "ground_state": {"method": "r²SCAN", "program": "dft", "energy_above_hull_meV_per_atom": 93, "magnetic_order": "antiferromagnetic"}, "notes_on_the_results": {"notes": ["In the calculated order, spins are parallel out to 5.22 Å, and opposed in all of the Rh–Rh pairs at 6.10 Å and in all at 6.14 Å. The real crystal's pattern can be another.", "It isn't an altermagnet, since a translation takes one spin's atoms to the other's, which makes the two spins' bands the same at every k-point. None of the orders that were searched is one.", "The remaining notes are on the crystal's structure and ground state.", "Without a U, the gap in r²SCAN of a compound with moments on an open d shell can be several times too narrow."]}}